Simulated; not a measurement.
{"formula": "SrO", "space_group": "Fm-3m", "property": "the optical frequencies, with the atoms that move in each", "method": {"name": "lattice dynamics at Γ, starting from the crystal as relaxed in LDA", "program": "our DFT code", "run_in": "LDA", "as_run": ["Our DFT code calculated the vibrations at Γ by perturbation theory in LDA, for the relaxed crystal."], "in_general": "The harmonic frequencies at the zone centre of the primitive cell are calculated in the ground state's own method and magnetic order, for a metal or an insulator. They leave out the longitudinal shift, anharmonicity and the rest of the zone, so they can't show that a crystal is stable. Against 15 or more crystals' measurements, r²SCAN's and HSE06's highest frequency was typically 2 or 3% off, more if soft. Our DFT code gives the force constants, or VASP the forces on displaced atoms, from which our own scripts take them. The scripts impose the crystal's symmetry and the acoustic sum rule, and find the modes."}, "notes": ["Our DFT code calculated the vibrations at Γ by perturbation theory in LDA, for the relaxed crystal."], "values": {"lowest_optical_vibration_at_Γ_in_cm⁻¹": 216, "highest_vibration_at_Γ_without_the_longitudinal_shift_in_cm⁻¹": 216}, "structure": {"cell": {"a": 5.065}, "sites": [["Sr", "4a", 0, 0, 0], ["O", "4b", 0.5, 0.5, 0.5]], "relaxed_in": "LDA", "starting_structure": "a measured one from the Crystallography Open Database"}, "notes_on_the_results": {"notes": ["Optical vibrations at Γ in cm⁻¹: 216 (×3). Its kinetic energy is 85% O and 15% Sr. In a polar crystal these are the transverse frequencies.", "Each element's frequency in cm⁻¹, if one of its atoms moved in every primitive cell, all in step, with the other atoms held, as a root mean square over sites and directions: Sr 85 and O 199. That leaves out the forces between an atom and its own copies, the nearest 3.6 Å away, so an atom that moved alone could be far faster. The root mean square of all the frequencies at Γ, with the three acoustic ones as zero, is 153 cm⁻¹."]}, "run_times": {"this_calculation": ["Our DFT code, LDA DFPT Γ-point phonons with their ground state (2 atoms, 7×7×7 k-mesh): 2 s on 4 vCPUs (Intel Xeon)."]}}